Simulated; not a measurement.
{"formula": "MgCoIrGa", "space_group": "F-43m", "property": "Mössbauer parameters", "of": {"nucleus": "193Ir"}, "method": {"name": "r²SCAN", "program": "dft", "known_error": "These runs use the DFT code's usual PAW data, as the ground state did."}, "notes": ["The hyperfine field rests on the calculated magnetic order, leaves out its orbital and dipolar parts, which can be as large, and isn't given as a value. It has hardly been tested at this nucleus, and may be several times off.", "Spin–orbit coupling is left out, which can move the gradients at and beside Ir. In our tests it moved some heavy elements' by next to nothing, and Bi's in Bi₂Se₃ by over half.", "The gradients are those of the magnetic state, whose order, uneven filling of the orbitals or slight distortion can give a site a gradient or an asymmetry that the structure's symmetry forbids.", "The remaining notes are on the crystal's structure and ground state.", "r²SCAN puts the magnetic metals Cr, Fe and Co too low in energy beside many of their compounds, so one that has been made can seem unstable, most of all where that element is among its competing phases.", "r²SCAN can give a metal moments that are too large, or that the real one lacks, and can choose the wrong order."], "structure": {"cell": {"a": 6.014}, "sites": [["Mg", "4a", 0, 0, 0], ["Co", "4c", 0.25, 0.25, 0.25], ["Ir", "4d", 0.75, 0.75, 0.75], ["Ga", "4b", 0.5, 0.5, 0.5]], "relaxed_in": "r²SCAN", "starting_structure": "a calculated one from the Open Quantum Materials Database"}, "values": {"sites": {"Ir": {"isomer_shift_mm_per_s": 0.07, "quadrupole_splitting_mm_per_s": -0.02, "Vzz_1e21_V_per_m2": -0.124, "asymmetry": 0, "Vzz_axis": "along ⟨111⟩ (along its bonds to Ga and Mg)", "contact_hyperfine_field_T": null}}}, "ground_state": {"method": "r²SCAN", "program": "dft", "energy_above_hull_meV_per_atom": 86, "magnetic_order": "antiferromagnetic"}, "notes_on_the_results": {"notes": ["The parameters are for atoms at rest. Velocities are for the γ ray of 73 keV. The splitting has the sign of eQVzz, for the ground level's tabulated quadrupole moment Q of +751 mb (Stone, IAEA, INDC(NDS)-0833, 2021).", "At Ir the calculation gives a contact hyperfine field of size 2.5 T.", "By Löwdin's projections in the DFT code, Ir's d orbitals hold 8.42 electrons, and dxy + dx²−y² − (dxz + dyz)/2 − dz² is 0.00, with z along the axis of Vzz. These counts move charge from anions to cations, so they compare only between sites with like neighbours, and to about 0.03 electron. A positive imbalance makes Vzz more positive, but uneven p orbitals, which aren't counted, often outweigh it.", "The isomer shift is against Ir metal, from the density at the nucleus by a straight line that is fitted to the measured shifts of 7 sites. So few sites make the known error itself unsure, and five of them are complex ions, which we calculated in salts of our own choice.", "The structure's symmetry would allow no gradient at Ir, but the magnetic order, or a distortion too slight to be shown, breaks that symmetry."]}, "run_times": {"this_property": ["r²SCAN single point with electric field gradients (8 atoms, 4,000 k-points, spin-polarised): 59 s on 16 vCPUs (Intel Xeon).", "r²SCAN single point with electric field gradients on a coarser k-mesh as a check (8 atoms, 1,728 k-points, spin-polarised): 3.3 min on 4 vCPUs (Intel Xeon).", "r²SCAN single point (8 atoms, 864 k-points, spin-polarised): 62 s on 4 vCPUs (AMD EPYC).", "Together these used 33 vCPU-minutes."]}}